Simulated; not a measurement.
{"formula": "Rb4CaMn3F12", "space_group": "Im-3m", "property": "relaxed structure and formation energy", "method": {"name": "r²SCAN+U (U = 1.7 eV on Mn)", "program": "dft", "known_error": "On oxides and halides with a U in our tests, it missed measured formation enthalpies by 0.03 eV per atom and volumes by 1% on average. Its competing phases and elements may have used any of our builds. Put on one zero, their energies agreed within 0.13 meV per atom in nine of ten, but about one magnetic run in fifty ended in another state."}, "notes": ["A learned potential took the relaxation's first steps, and DFT finished it. No distortion of lower symmetry was looked for, except any that an order of spins or orbitals brings, so the crystal may be unstable against one.", "The hull is built from a list of measured and predicted phases of these elements, in the same method. Most of those were relaxed by a learned potential and then loosely by DFT, which in a few left the potential's cell as it was.", "The energies of the metals with a U, and of O₂, F₂ and Cl₂, each have a shift that is fitted to measured formation enthalpies.", "In our tests on fluorides of Cr and Co, the method favoured the metal's higher valence by about 0.2 eV per metal atom, which bears on the energy above the hull.", "A label such as F1 counts that element's sites, in the structure's order.", "The formation energy is relative to bcc Rb, fcc Ca, Mn's fitted energy and F₂'s fitted energy.", "Our list of phases has no other structure of this formula, so none was compared.", "In our tests on five chlorides and bromides, the gap in r²SCAN with a U was up to 1.5 eV too narrow. We have tested no fluoride, whose gap may be several eV too narrow.", "r²SCAN+U can choose the wrong magnetic order, or give one to a crystal that really has none."], "values": {"formation_energy_eV_per_atom": -3.213, "energy_above_hull_meV_per_atom": 2, "band_gap_eV": 4.32, "density_g_per_cm3": 4.06, "volume_Å3_per_atom": 15.83, "magnetic_order": "antiferromagnetic", "kind_of_order_is_decided_in_this_method": true, "net_moment_μB_per_formula_unit": 0.0, "dimensions_of_bonding": 3, "is_polar": false, "nearest_neighbours_Å": {"Mn–F": 2.08, "Ca–F": 2.21, "Rb–F": 3.04}, "neighbours": {"Rb": "12 F at 3.04 Å [RbF₁₂ cuboctahedron]", "Ca": "6 F at 2.21 Å [CaF₆ octahedron]", "Mn": "6 F (2 at 2.08 and 4 at 2.15 Å) [MnF₆ octahedron]", "F1": "2 Mn at 2.15 Å (180° apart) and 4 Rb at 3.04 Å", "F2": "1 Mn at 2.08 Å, 1 Ca at 2.21 Å and 4 Rb at 3.04 Å"}, "shortest_distances_of_other_pairs_Å": {"Rb–Ca": 3.72, "Rb–Mn": 3.72}, "lowest_mixture_of_other_formulas": [{"formula": "RbMnF3", "space_group": "Pm-3m", "share_of_atoms": 0.5, "formation_energy_eV_per_atom": -3.043, "structure_is_from": "the Materials Project"}, {"formula": "Rb2CaMnF6", "space_group": "Fm-3m", "share_of_atoms": 0.5, "formation_energy_eV_per_atom": -3.388, "structure_is_from": "Alexandria"}], "energy_above_that_mixture_meV_per_atom": 2}, "structure": {"cell": {"a": 8.587}, "sites": [["Rb", "8c", 0.25, 0.25, 0.25], ["Ca", "2a", 0, 0, 0], ["Mn", "6b", 0, 0.5, 0.5], ["F", "12d", 0.25, 0, 0.5], ["F", "12e", 0.2574, 0, 0]], "relaxed_in": "r²SCAN+U (U = 1.7 eV on Mn)", "before_relaxation": {"source": "a calculated one from the Alexandria database", "space_group": "Im-3m", "cell": {"a": 8.718}, "sites": [["Rb", "8c", 0.25, 0.25, 0.25], ["Ca", "2a", 0, 0, 0], ["Mn", "6b", 0, 0.5, 0.5], ["F", "12d", 0.25, 0, 0.5], ["F", "12e", 0.2572, 0, 0]]}}, "notes_on_the_results": {"notes": ["Through its 6 F, Ca shares corners with 6 Mn. Through its 6 F, Mn shares corners with 2 Ca and 4 Mn (Mn–F–Mn 180°). That count leaves out Rb.", "The relaxed crystal is itself among the listed phases, one from Alexandria.", "Occupations of the d shells' natural orbitals, out of 1 for each spin, with U = 1.7 eV on Mn: Mn, majority 1.00 × 3, 0.99 × 2 and minority 0.07 × 2, 0.03 × 2, 0.02.", "Whether the band gap is direct is left open, since the calculated cell, of 40 atoms, is nearly 8 copies of a smaller one, whose bands it folds together."]}, "run_times": {"relaxation_and_ground_state": ["The learned potential PET-OMat, first guess at the structure, which DFT may not use (20 atoms): 11 s on 4 vCPUs (AMD EPYC).", "r²SCAN+U single point, 8 runs (spin-polarised): from 9 s (20 atoms, 3×3×3 k-mesh, light settings) to 36 s (40 atoms, 16 k-points, light settings) on 4 vCPUs (Intel Xeon), summing to 2.3 min.", "r²SCAN+U single point (40 atoms, 54 k-points, spin-polarised): 15 s on 16 vCPUs (Intel Xeon).", "r²SCAN+U relaxation (20 atoms, 3×3×3 k-mesh, spin-polarised, 5 steps): 13 s on 4 vCPUs (Intel Xeon).", "r²SCAN+U single point with band energies, 2 runs (40 atoms, 54 k-points, spin-polarised): 36 s (bands at 16 k-points) and 86 s (bands at 26 k-points) on 16 vCPUs (Intel Xeon).", "Together these used 47 vCPU-minutes."]}}